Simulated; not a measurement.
{"material": "amorphous Zr₆₁Ti₂₀La₁₂Hf₇ oxide", "family": "amorphous high-κ oxides", "design": {"base": "Zr", "second": "La", "second_percent": 12, "third": "Hf", "third_percent": 7, "fourth": "Ti", "fourth_percent": 20, "nitrogen": 0}, "nominal_atomic_percent": {"Hf": 2.38, "La": 4.08, "O": 65.99, "Ti": 6.8, "Zr": 20.75}, "method": "The learned potential PET-MAD-S 1.6 cooled 6 melts of about 100 atoms (starting temperature 3500 to 3900 K) at 77 to 250 K/ps, with its pressure corrected to DFT's, to 45% of their starting temperature, and then to 300 K in a few ps. r²SCAN+rVV10 then relaxed each glass's atoms and volume at 0 K. Springs kept the hot anions from pairing. So fast a quench leaves more disorder than a real glass has, and the composition may really crystallise or unmix. VASP then calculated the cells in r²SCAN+rVV10 at one k-point, without spin. A cell counts as relaxed if no force is over 0.15 eV/Å. A learned potential proposes how the ions follow a strain or a field, and directions in which it slides are pinned. That can leave one cell's modulus a fifth too high. The moduli are Voigt's averages, an upper bound. Neighbours are counted within 1.32 times the cation's usual distance to its three nearest anions, and their means are over the cations. The mean bond length averages each kind of bond's median. The formation energy is from the elements' crystals and molecules, whose runs had their own cutoff and k-meshes, with no correction. The electrons' responses are plain r²SCAN's. The spectrum is of independent electrons on a finer mesh, with the empty bands raised by HSE06's shift. Tauc's line is fitted where α is 30,000 to 200,000 per cm, and no gap is given where it ends well below the cells' lowest transitions. The index is at 633 nm, from ε∞ in a finite field, with that spectrum's dispersion.", "check_against_measurements": {"summary": "Against measurements on dense films and bulk glasses of oxides and oxynitrides, this method's mean error, and its root-mean-square error in a change, were: density 1% low and 5% (45 cases); Young's modulus 18% low and 21% (29 cases); index 1% high and 3% (34 cases); dielectric constant κ 3% low and 37% (76 cases); Tauc gap 13% low and 23% (31 cases, and 1 with no value). Over amorphous materials of all sorts, they were 1% high and 2% for 50 bond lengths, and 1% high and 13% for 53 coordination numbers. No formation energy or thermal conductivity was compared.", "properties": {"density": {"bar": "met", "least_change_taken_as_resolved": "12%"}, "Young's modulus": {"bar": "missed, with an error in a change of 21% (23% among films), against a bar of 11% and 64% for predicting no change", "least_change_taken_as_resolved": "26%"}, "refractive index": {"bar": "missed, with an error in a change of 4.1% among films, against a bar of 3.5% and 19% for predicting no change", "least_change_taken_as_resolved": "7%"}, "dielectric constant κ": {"bar": "missed, with an error in a change of 37% (45% among films), against a bar of 15% and 90% for predicting no change", "least_change_taken_as_resolved": "57%"}, "Tauc gap": {"bar": "missed, with an error in a change of 23%, against a bar of 9% and 39% for predicting no change", "least_change_taken_as_resolved": "26%"}, "mean bond length": {"bar": "missed, with an error in a change of 2.7% among films, against a bar of 2% and 22% for predicting no change", "least_change_taken_as_resolved": "4%"}, "mean coordination number": {"bar": "missed, with an error in a change of 13% (15% among films), against a bar of 10% and 69% for predicting no change", "least_change_taken_as_resolved": "17%"}}}, "known_limit": "In the comparison with measurements, five of nine films with much La or Zr had a calculated κ of 1.6 to 1.8 times the measured one, though two of LaLuO₃ had a third too little. So a rise in κ that comes from adding either may not be real.", "density_g_per_cm3": {"mean": 5.558, "standard_error": 0.04, "cells": 6}, "youngs_modulus_gpa": {"mean": 129.313, "standard_error": 3.718, "cells": 6}, "refractive_index": {"mean": 2.186, "standard_error": 0.023, "cells": 4}, "static_dielectric_constant": {"mean": 24.999, "standard_error": 1.682, "cells": 4}, "tauc_gap_ev": {"mean": 4.503, "standard_error": 0.13, "cells": 4}, "mean_coordination": {"mean": 6.422, "standard_error": 0.054, "cells": 6}, "mean_bond_length_angstrom": {"mean": 2.146, "standard_error": 0.004, "cells": 6}, "formation_energy_ev_per_atom": {"mean": -3.62, "standard_error": 0.003, "cells": 6}, "reuss_lower_bound_on_youngs_modulus_gpa": 117.895, "neighbours": {"Hf": {"O": {"number": 6.5, "median_distance_angstrom": 2.101}}, "La": {"O": {"number": 7.583, "median_distance_angstrom": 2.507}}, "O": {"Hf": {"number": 0.23, "median_distance_angstrom": 2.101}, "La": {"number": 0.46, "median_distance_angstrom": 2.507}, "Ti": {"number": 0.551, "median_distance_angstrom": 1.913}, "Zr": {"number": 2.068, "median_distance_angstrom": 2.133}}, "Ti": {"O": {"number": 5.317, "median_distance_angstrom": 1.913}}, "Zr": {"O": {"number": 6.552, "median_distance_angstrom": 2.133}}}, "spectrum": {"note": "Near and below the gap it includes the defect states that so fast a quench leaves.", "photon_energy_ev": [3.5, 4.0, 4.5, 5.0, 5.5, 6.0, 6.5, 7.0, 7.5], "epsilon_2": [0.0, 0.0, 0.016, 0.42, 1.471, 2.508, 3.607, 4.783, 5.451]}, "notes_on_the_results": {"remarks": ["1 of the 6 melts showed Bragg peaks at first, and ended amorphous only when cooled again, faster.", "HSE06's highest filled and lowest empty levels at Γ, which may be a defect's, lie 4.35, 4.56, 4.46, 4.90 eV apart in the cells. It puts the six levels on each side of the gap 1.21 eV further apart, on average, than r²SCAN does.", "Tauc's line is fitted to the cells' mean r²SCAN spectrum of independent electrons, raised by that much, where α is 30,000 to 200,000 cm⁻¹. α first reaches 10,000 cm⁻¹ at 4.70 eV and 100,000 cm⁻¹ at 5.35 eV.", "The cells' own indices are 2.232, 2.189, 2.200, 2.121, and those cells' mean density is 5.558 g/cm³."]}, "run_times": ["melt and quench on the learned potential PET-MAD-S 1.6 (with VASP's single points, to correct its pressure), 6 runs (97 to 103 atoms): 7,205 to 9,702 s each on 4 vCPUs (AMD EPYC).", "r²SCAN+rVV10 relaxation in VASP, 6 runs (97 to 103 atoms): 512 to 2,250 s each on 16 vCPUs (AMD EPYC, Intel Xeon).", "r²SCAN response to a field in VASP, 4 runs (97 to 103 atoms): 1,470 to 3,840 s each on 16 vCPUs (AMD EPYC, Intel Xeon).", "r²SCAN+rVV10 force constants in VASP, 4 runs (97 to 103 atoms): 622 to 1,397 s each on 16 vCPUs (AMD EPYC, Intel Xeon).", "r²SCAN+rVV10 elastic constants in VASP, 6 runs (97 to 103 atoms): 1,096 to 3,556 s each on 16 vCPUs (AMD EPYC, Intel Xeon).", "HSE06 levels in VASP, 4 runs (97 to 103 atoms): 227 to 364 s each on 16 vCPUs (AMD EPYC, Intel Xeon).", "r²SCAN optical spectrum in VASP, 4 runs (97 to 103 atoms): 775 to 1,597 s each on 16 vCPUs (AMD EPYC, Intel Xeon)."]}